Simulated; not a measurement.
{"formula": "Ho2Mo2C3", "space_group": "C2/m", "property": "plasma frequency and Fermi velocity", "method": {"name": "r²SCAN", "program": "Our DFT code and BoltzTraP2 26.3.1", "known_error": "In our tests on 28 metals, its plasma frequencies missed the measured ones by 13% in the median and were mostly too high, most of all in the magnets Fe and FeSn, at 1.7 and 2.6 times the measured."}, "notes": ["BoltzTraP2 interpolated the bands from 1513 irreducible k-points. The sums over the Fermi surface are at 300 K, without spin–orbit coupling. The plasma frequency is Drude's, unscreened. All electrons are taken to have one mean free path λ, which isn't calculated. Correlations that make electrons heavier are left out.", "The remaining notes are on the crystal's structure and ground state.", "Ho is calculated as trivalent, with its 4f electrons held in the core, so their moment and levels are left out. Its PAW file is pslibrary's, regenerated with an added f projector that was set by agreement with VASP."], "values": {"plasma_frequency_eV": 2.6, "rms_fermi_velocity_1e5_m_per_s": 3.11, "resistivity_times_mean_free_path_1e-16_ohm_m2": 25.8, "lowest_plasma_frequency_eV": 2.06, "highest_plasma_frequency_eV": 3.1, "resistivity_times_mean_free_path_along_best_axis_1e-16_ohm_m2": 18.0, "resistivity_times_mean_free_path_along_worst_axis_1e-16_ohm_m2": 42.6}, "structure": {"cell": {"a": 11.26, "b": 3.376, "c": 5.662, "beta": 107.89}, "sites": [["Ho", "4i", 0.3862, 0, 0.6799], ["Mo", "4i", 0.1499, 0, 0.8743], ["C", "2a", 0, 0, 0], ["C", "4i", 0.2719, 0, 0.2426]], "relaxed_in": "r²SCAN", "starting_structure": "a calculated one from the Materials Project"}, "ground_state": {"method": "r²SCAN", "program": "our DFT code", "energy_above_hull_meV_per_atom": 31, "magnetic_order_without_4f_moments": "none"}, "notes_on_the_results": {"notes": ["The plasma frequency is 3.10 eV at 18° from [10−1], 2.54 along b and 2.06 at 20° from [101], with a root mean square of 2.60. On their own k-mesh, these sums have 0.39 states per eV and atom at the Fermi level.", "The resistivity times λ is 18.0 × 10⁻¹⁶ Ω m² at 13° from [10−1], 26.7 along b and 42.6 at 25° from [101], with a harmonic mean of 25.8.", "The remaining notes are on the crystal's structure and ground state.", "The crystal lies 31 meV per atom above another structure of this formula, a measured one (COD 1521828) in space group C2/m too but with its atoms arranged differently."]}, "run_times": {"this_property": ["Our DFT code, r²SCAN single point with band energies, 5 runs (7 atoms, 432 k-points): from 9 s (bands at 320 k-points) to 13 s (bands at 1,513 k-points) on 16 vCPUs (AMD EPYC), summing to 54 s.", "BoltzTraP2, band interpolation and Boltzmann transport, 3 runs (7 atoms, 4 bands): from 3 s (214 irreducible k-points) to 11 s (1,513 irreducible k-points) on 4 vCPUs (Intel Xeon), summing to 18 s.", "Together these used 16 vCPU-minutes."]}}